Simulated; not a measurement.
{"formula": "Cs2LaCu3F12", "space_group": "R-3m", "property": "magnetic ordering temperature, exchange couplings and magnons", "method": {"name": "r²SCAN linear response, with a classical Monte Carlo", "program": "The DFT code and UppASD 6.0.2", "known_error": "Our tests had too few crystals with such spins to give its error, but a weak ferromagnet's temperature can be over ten times too high."}, "notes": ["These values belong to the calculated collinear order, which may well not be the real one, and another order would have others.", "The spins are turned slightly, with all the electrons free to relax, and the energy is mapped on E = −Σ J e·e over pairs of unit vectors, so a positive J favours parallel spins.", "The response is on a k-mesh of 98 points, with 192 empty bands and a smearing of 0.05 eV.", "The Curie–Weiss temperature is much rougher than an ordering temperature, and can have the wrong sign where couplings compete.", "An element's sites are numbered as they come in the structure.", "The remaining notes are on the crystal's structure and ground state.", "Without a U, r²SCAN can turn an insulating oxide or halide with moments into a metal.", "r²SCAN can give a metal moments that are too large, or that the real one lacks, and can choose the wrong order."], "caution": "Some of these results are doubtful; see the notes after them.", "values": {"curie_temperature_K": null}, "structure": {"cell": {"a": 7.664, "c": 16.67}, "sites": [["Cs", "6c", 0, 0, 0.3922], ["La", "3a", 0, 0, 0], ["Cu", "9d", 0.5, 0, 0.5], ["F", "18h", 0.1206, 0.8794, 0.152], ["F", "18h", 0.1701, 0.8299, 0.9466]], "relaxed_in": "r²SCAN", "starting_structure": "a calculated one from the Alexandria database"}, "ground_state": {"method": "r²SCAN", "program": "dft", "energy_above_hull_meV_per_atom": 36, "magnetic_order": "ferromagnetic", "kind_of_order_is_decided_in_this_method": false}, "notes_on_the_results": {"notes": ["This response gave KCuF₃ over four times its measured temperature, so for a fluoride with spins on Cu none of the figures below is given as a value.", "In this calculation it is an insulator, with a gap of 0.19 eV. That is judged on a k-mesh, between whose points so narrow a gap may close. Its spins are Cu 1.33 μB, with what they induce around them. The moment on F1 (0.11 μB) counts as induced, and not as a spin.", "The chief couplings in meV, each with the first atom's number of such neighbours: Cu–Cu +15.3 (4 at 3.83 Å), +0.06 (4 at 5.98 Å), −0.5 (4 at 6.64 Å), −0.6 (6 at 7.66 Å).", "All of one atom's couplings add up to: Cu +54.8 meV. The model fades them out between 7 and 14 Å, and each sum is of the faded ones, though the chief couplings are given whole.", "In the model this order is stable against every small turn, so no spiral, canting or other order lies lower.", "In a classical Monte Carlo (UppASD) it orders at 78 K, against 212 K in mean field. In one direction its order has next to no stiffness, since its layers or chains are hardly coupled or since couplings cancel, and a lone layer or chain of such spins never quite orders. So the Monte Carlo's figure is only an estimate: the temperature at which the order spreads across the finite sample that was simulated, or across one of its layers. Whether and where the real crystal orders would depend on its anisotropy and on quantum fluctuations, which are left out. The Curie–Weiss temperature is +212 K for these classical spins, and would be (S + 1)/S times that for quantum spins S with the same magnons.", "Magnons, by UppASD's linear spin-wave theory without anisotropy: their band is 132 meV wide, and the stiffness D of ħω = Dq² is 56 meV Å², the geometric mean of three principal values that run from 5.4 to 180. That is an exchange stiffness A of 0.32 pJ/m.", "The remaining notes are on the crystal's structure and ground state.", "The magnetic order is undecided, since the lowest states are too close to rank with confidence."]}, "run_times": {"this_property": ["r²SCAN single point (18 atoms, 4×4×4 k-mesh, spin-polarised, light settings): 17 s on 4 vCPUs (Intel Xeon).", "r²SCAN single point with exchange couplings (18 atoms, 98 k-points, spin-polarised): 8.8 min on 16 vCPUs (Intel Xeon).", "UppASD, classical Heisenberg Monte Carlo temperature scan with the model's ground state and spin waves (3 spins and 195 couplings per cell, supercells of some thousands of spins): 28 s on 16 vCPUs (AMD EPYC).", "Together these used 2.5 vCPU-hours."]}}